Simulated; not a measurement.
{"formula": "MgCd7O8", "space_group": "P3m1", "property": "point defect", "of": {"defect": "Mg on Cd's site", "site": ["Cd", "1b", "1/3", "2/3", 0.4919]}, "method": {"name": "HSE06 supercell at one k-point, with the atoms held where r²SCAN left them after a search in PBEsol, and corrected for its size", "program": "VASP 6.6.1, with our DFT code for the band gap and the permittivities, and pydefect 0.10.1 for the correction"}, "notes": ["Charges from +2 to −2 were calculated, in a supercell of 96 atoms whose images lie 11.2 Å apart. There, at one mean-value k-point, away from Γ, VASP relaxed 19 defect structures with PBEsol, and then, with r²SCAN, the best at each charge that the defect held. A relaxation stops, often at its first step in the second functional, once it is predicted to gain under 4 meV more in the first or 8 meV in the second, and that gain is counted. One that runs out of steps may have up to 50 meV left. The size correction (after Kumagai and Oba) uses a static permittivity of 9.7 to 11.0 by axis, from our DFT code's perturbation theory with r²SCAN. That functional gives this crystal a direct gap of only 0.51 eV, so the permittivity is a rough one, from a coarse k-mesh that avoids the points of high symmetry. Of three sites it is on the one that is lowest at a charge of 0, by 0.04 and 0.18 eV in PBEsol. Its other charges were started only there, and on another site its levels may differ.", "VASP then ran HSE06 on one of the defect's structures and on the perfect cell, with the atoms held. Those are the states that were stable in r²SCAN or might become so, and the hybrid hasn't tested any other charge. The valence-band top is the perfect cell's highest level, moved by r²SCAN's step from its k-point to the true top, and the gap of 1.5 eV is HSE06's by our DFT code.", "An electron that might trap itself beside it wasn't sought. Only the nearest neighbours are listed, so longer bonds may be left out.", "The remaining notes are on the crystal's structure and ground state.", "The gap of an oxide of Zn, Cd, In or tetravalent Sn in r²SCAN is often half the real one."], "values": {"host_band_gap_eV": 1.46, "stable_charges": [0], "transition_levels": []}, "structure": {"cell": {"a": 7.184, "c": 5.597}, "sites": [["Mg", "1a", 0, 0, 0], ["Cd", "1b", "1/3", "2/3", 0.4919], ["Cd", "3d", 0.5026, 0.4974, 0.9916], ["Cd", "3d", 0.8376, 0.1624, 0.498], ["O", "1a", 0, 0, 0.3512], ["O", "1b", "1/3", "2/3", 0.8873], ["O", "3d", 0.5019, 0.4981, 0.3877], ["O", "3d", 0.8464, 0.1536, 0.8947]], "relaxed_in": "r²SCAN", "starting_structure": "a calculated one, made by putting other elements into a structure from the Materials Project or the Crystallography Open Database and relaxing it with the learned potential PET-OMat"}, "ground_state": {"method": "r²SCAN", "program": "our DFT code", "energy_above_hull_meV_per_atom": 89, "magnetic_order": "none"}, "notes_on_the_results": {"notes": ["The defect is neutral at every Fermi level, with no level found in the gap. No positive state was found to be stable in the gap. No negative state was found to be stable in the gap.", "Counting from the valence-band top, the study from r²SCAN's energies, in the same gap, has no level in the gap.", "At a charge of 0, it has 4 O at 1.99 Å, where Cd had 4 O at 2.18 to 2.21 Å."], "on_the_method": {"known_error": "This sort of defect wasn't checked systematically, but donors' levels deeper than 0.1 eV were 0.3 eV from measured ones on average, and anion vacancies' 0.5 eV."}}, "run_times": {"this_property": ["Our DFT code, r²SCAN single point (16 atoms, 48 k-points): 10 s on 4 vCPUs (Intel Xeon).", "Our DFT code, HSE06 single point (16 atoms, 80 k-points): 66 s on 16 vCPUs (AMD EPYC).", "Our DFT code, r²SCAN single point with band energies (16 atoms, 96 k-points, bands at 4 k-points): 20 s on 4 vCPUs (AMD EPYC).", "Our DFT code, r²SCAN DFPT permittivity and Born charges with their ground state (16 atoms, 36 k-points): 3.5 min on 16 vCPUs (AMD EPYC).", "Our DFT code, r²SCAN DFPT Γ-point phonons with their ground state (16 atoms, 36 k-points): 27 min on 16 vCPUs (AMD EPYC).", "pydefect, finite-size charge corrections, 16 runs: 2 to 3 s each on 4 vCPUs (AMD EPYC), summing to 44 s.", "Its runs, timed or not, include those on the perfect crystal, and the semilocal search for the defect's structures."]}}